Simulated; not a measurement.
{"formula": "CoZr4S8", "space_group": "C2/m", "property": "magnetic ground state among collinear orders", "method": {"name": "r²SCAN", "program": "dft", "known_error": "On metals of V to Ni other than oxides and halides in our tests, it told rightly whether a magnet has a net moment or is an antiferromagnet in 82 of 96, made strong magnets' net moments 14% too large on average, and gave moments to 13 of 22 that have no magnetic order. Its competing phases and elements may have used any of our builds. Put on one zero, their energies agreed within 0.13 meV per atom in nine of ten, but about one magnetic run in fifty ended in another state."}, "notes": ["The moments are spins alone, and a site's is that within a sphere whose radius is about 0.4 of its atom's shortest bond.", "A label such as Zr2 counts that element's sites, in the structure's order.", "Moments that are too large can reverse the polarisation's sign, as they do in iron.", "In our tests r²SCAN made most magnetic metals' net moments too large, a few by over half. A weak moment can be several times too large, and even a large one may not be real.", "Without a U, r²SCAN can turn an insulating sulfide or selenide with moments into a metal, as r²SCAN did GaV₄S₈ in our tests, though most such metals had no gap in HSE06 either.", "r²SCAN puts the magnetic metals Cr, Fe and Co too low in energy beside many of their compounds, so this crystal's energy above the hull may be too high."], "caution": "Some of these results are doubtful; see the notes after them.", "structure": {"cell": {"a": 11.631, "b": 7.277, "c": 8.56, "beta": 132.68}, "sites": [["Co", "2a", 0, 0, 0], ["Zr", "4h", 0, 0.2547, 0.5], ["Zr", "4i", 0.2594, 0, 0.0031], ["S", "4i", 0.037, 0, 0.3254], ["S", "4i", 0.4516, 0, 0.6625], ["S", "8j", 0.2025, 0.2415, 0.1649]], "relaxed_in": "r²SCAN", "starting_structure": "a guess, made by putting other elements into another crystal's structure, and relaxing or resizing it with learned potentials"}, "values": {"magnetic_order": "ferromagnetic", "kind_of_order_is_decided_in_this_method": true, "net_moment_μB_per_formula_unit": 1.71, "magnetisation_T": 0.075, "site_moments_μB": {"Co": 1.86, "Zr2": -0.04}, "spin_polarisation_at_fermi_level_percent": -11, "list_of_orders": [{"order": "parallel spins", "energy_meV_per_magnetic_atom": 0}, {"order": "spins opposed in half of the Co–Co pairs at 6.86 Å and 2/3 at 7.27 Å", "energy_meV_per_magnetic_atom": 2.7}, {"order": "spins opposed in none of the Co–Co pairs at 6.86 Å and 2/3 at 7.27 Å", "energy_meV_per_magnetic_atom": 7.8}, {"order": "spins opposed in all of the Co–Co pairs at 6.86 Å and none at 7.27 Å", "energy_meV_per_magnetic_atom": 10.2}]}, "ground_state": {"method": "r²SCAN", "program": "dft", "energy_above_hull_meV_per_atom": 19}, "notes_on_the_results": {"notes": ["By their coarse meshes of k-points, the list's energies can be several meV off.", "The polarisation is averaged over about 0.1 eV, and is negative since it favours the minority spin.", "This is the lowest state found from seven collinear starts. The list's distances and energies, per Co, are from rougher runs with fewer k-points, on the structure relaxed from parallel spins. With the full k-points, and relaxed only where that promised a gain, the best other state lies 5.2 meV per Co higher. The list leaves out further states, from +10.3 up."]}}